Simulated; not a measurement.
{"series": "A molecule breaks one of a surface atom's bonds (the etchant: H₂O₂; the proton's relay: none; the surface: Si(110), with one H on each top Si atom; the site: 1; the bond: to *SiH (a chain bond); the atom's bonds to the solid: 3)", "what_changes": "the atom's end groups", "about": "These values are gathered from the members' own records, and the series may have further members that aren't given here. A pair of members is compared in the methods that have both. The methods disagree on it if two put it in opposite orders, each by more than any stated margin, and it's otherwise too close to tell if one is within that margin. Signs are counted likewise. A percentage is null where the mean size is within the margin. Agreement between methods doesn't show that they're right.", "quantities": [{"quantity": "the reaction energy, in eV", "methods_and_checks": ["Plane-wave PAW DFT on slabs in VASP 6.6.1, with no zero-point terms. A learned potential proposed the structures, r²SCAN+rVV10 converged them, and any other method is a single point on those. Where 17 saddles from the same search were set against experiments, mostly for small molecules on silicon and metals, r²SCAN+rVV10's energy from the gas was off by 0.38 eV on average (70% of their mean size), and too low in 16. Against seven measured activation energies of eliminations from silanes, halodisilanes and germanes in the gas, r²SCAN+rVV10 with zero-point terms was off by 0.18 eV on average (8%), and missed our mark on the changes between like reactions (0.28 eV off, or about 100% of their mean size). On those molecules ωB97M-V (7%) and CCSD(T) (5%) met our marks. The highest step of one atom's removal didn't predict the measured activation energies of eight whole etches of Si and SiO₂, and missed our mark. Three of those, all by halogens or their atoms, had a stage for which no path to a stable product was found, and the other five were off by 0.8 eV on average (about 80%). These checks, and any counts of repeated searches, are from calculations in our DFT code, another code. The quickest 26 of 28 steps that were searched afresh in both codes had the same sort of outcome, though in one a search found only a part of the path. Their r²SCAN+rVV10 barriers and other energies differed by a mean 0.018 eV (under 2%), and by at most 0.05 eV but for two reaction energies (0.13 and 0.28 eV), whose searches probably found different products. The other 2 weren't compared. RPBE has no dispersion term, so can put a state that dispersion binds, as it does a large adsorbed molecule, far too high. The methods' agreement is therefore also counted without it."], "members": [{"member": "(OH)", "note": "Its own record lists a doubt. A search for the etchant's first reaction there has a record of its own.", "r²SCAN+rVV10": -4.2, "HSE06-D3(BJ)": -4.0, "rev-vdW-DF2": -3.84, "RPBE": -2.97}, {"member": "F", "note": "Its own record lists a doubt. A search for the etchant's first reaction there has a record of its own.", "r²SCAN+rVV10": -4.27, "HSE06-D3(BJ)": -4.08, "rev-vdW-DF2": -3.91, "RPBE": -3.03}, {"member": "H", "note": "Its own record lists a doubt. A search for the etchant's first reaction there has a record of its own.", "r²SCAN+rVV10": -4.08, "HSE06-D3(BJ)": -3.93, "rev-vdW-DF2": -3.77, "RPBE": -2.99}], "agreement": {"margin": 0.03, "all methods but RPBE": {"on_each_member's_sign": {"agree": 3, "disagree": 0}, "on_each_pair's_order": {"agree": 3, "disagree": 0}}, "all methods": {"on_each_member's_sign": {"agree": 3, "disagree": 0}, "on_each_pair's_order": {"agree": 2, "disagree": 0, "too_close_to_tell": 1}}, "HSE06-D3(BJ) against r²SCAN+rVV10": {"on_each_member's_sign": {"agree": 3, "disagree": 0}, "on_each_pair's_order": {"agree": 3, "disagree": 0}, "mean_difference": 0.18, "mean_absolute_difference_as_percent_of_the_mean_size": 4.3, "mean_absolute_difference_in_changes_between_members_as_percent_of_their_mean_size": 26.3}, "rev-vdW-DF2 against r²SCAN+rVV10": {"on_each_member's_sign": {"agree": 3, "disagree": 0}, "on_each_pair's_order": {"agree": 3, "disagree": 0}, "mean_difference": 0.343, "mean_absolute_difference_as_percent_of_the_mean_size": 8.2, "mean_absolute_difference_in_changes_between_members_as_percent_of_their_mean_size": 26.3}, "RPBE against r²SCAN+rVV10": {"on_each_member's_sign": {"agree": 3, "disagree": 0}, "on_each_pair's_order": {"agree": 2, "disagree": 0, "too_close_to_tell": 1}, "mean_difference": 1.19, "mean_absolute_difference_as_percent_of_the_mean_size": 28.4, "mean_absolute_difference_in_changes_between_members_as_percent_of_their_mean_size": 78.9}}}]}